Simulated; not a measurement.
{"formula": "Ti4AuSiN2", "space_group": "P-6m2", "property": "plasma frequency and Fermi velocity", "method": {"name": "r²SCAN", "program": "The DFT code and BoltzTraP2 26.3.1", "known_error": "In our tests on 28 metals, its plasma frequencies missed the measured ones by 13% in the median and were mostly too high, most of all in the magnets Fe and FeSn, at 1.7 and 2.6 times the measured."}, "notes": ["BoltzTraP2 interpolated the bands from 2648 irreducible k-points. The sums over the Fermi surface are at 300 K, without spin–orbit coupling. The plasma frequency is Drude's, unscreened. All electrons are taken to have one mean free path λ, which isn't calculated. Correlations that make electrons heavier are left out."], "values": {"plasma_frequency_eV": 3.34, "rms_fermi_velocity_1e5_m_per_s": 3.72, "resistivity_times_mean_free_path_1e-16_ohm_m2": 18.2, "lowest_plasma_frequency_eV": 1.76, "highest_plasma_frequency_eV": 3.89, "resistivity_times_mean_free_path_along_best_axis_1e-16_ohm_m2": 13.5, "resistivity_times_mean_free_path_along_worst_axis_1e-16_ohm_m2": 60.4}, "structure": {"cell": {"a": 3.006, "c": 13.088}, "sites": [["Ti", "2g", 0, 0, 0.3473], ["Ti", "2h", "1/3", "2/3", 0.1711], ["Au", "1a", 0, 0, 0], ["Si", "1d", "1/3", "2/3", 0.5], ["N", "2i", "2/3", "1/3", 0.2564]], "relaxed_in": "r²SCAN", "starting_structure": "a calculated one from the Open Quantum Materials Database"}, "ground_state": {"method": "r²SCAN", "program": "dft", "energy_above_hull_meV_per_atom": 67, "magnetic_order": "none"}, "notes_on_the_results": {"notes": ["The plasma frequency is 3.89 eV in the ab plane and 1.76 along c, with a root mean square of 3.34. On their own k-mesh, these sums have 0.39 states per eV and atom at the Fermi level.", "The resistivity times λ is 13.5 × 10⁻¹⁶ Ω m² in the ab plane and 60.4 along c, with a harmonic mean of 18.2."]}, "run_times": {"this_property": ["r²SCAN single point with band energies, 2 runs (8 atoms, 507 k-points): 16 s (bands at 81 k-points) and 17 s (bands at 156 k-points) on 4 vCPUs (AMD EPYC).", "r²SCAN single point with band energies, 8 runs (8 atoms, 507 k-points): from 10 s (bands at 364 k-points) to 26 s (bands at 1,324 k-points) on 16 vCPUs (AMD EPYC), summing to 2.0 min.", "BoltzTraP2, band interpolation and Boltzmann transport, 5 runs (8 atoms, 6 bands): from 5 s (156 irreducible k-points) to 74 s (2,648 irreducible k-points) on 4 vCPUs (AMD EPYC), summing to 1.8 min.", "Together these used 42 vCPU-minutes."]}}